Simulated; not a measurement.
{"formula": "Y3In2Ga3O12", "space_group": "Ia-3d", "property": "effective masses", "method": {"name": "r²SCAN without spin–orbit coupling or phonons, as the bare bands' conductivity masses, averaged over each edge's carriers at 300 K", "program": "The DFT code and BoltzTraP2 26.3.1", "known_error": "We have no test on bands as narrow as its holes', whose masses depend strongly on the functional, and whose real carriers often hop as small polarons, while in our tests the electrons' masses of 12 semiconductors were 8% off HSE06's."}, "notes": ["The distance to the next band is the least at one k-point, among the states within 0.1 eV of the edge.", "The remaining notes are on the crystal's structure and ground state.", "The gap in r²SCAN is typically 20 to 30% too narrow, by our tests."], "structure": {"cell": {"a": 12.585}, "sites": [["Y", "24c", 0.125, 0, 0.25], ["In", "16a", 0, 0, 0], ["Ga", "24d", 0.375, 0, 0.25], ["O", "96h", 0.0281, 0.0605, 0.6573]], "relaxed_in": "r²SCAN", "starting_structure": "a calculated one from the Materials Project"}, "values": {"electron_mass_mₑ": 0.35, "electron_density_of_states_mass_mₑ": 0.34, "effective_density_of_conduction_states_at_300_K_per_cm3": 5e+18, "conduction_bottom_at": "Γ", "distance_to_the_next_conduction_band_eV": 1.42, "hole_mass_mₑ": 4.8, "hole_density_of_states_mass_mₑ": 7.4, "effective_density_of_valence_states_at_300_K_per_cm3": 5e+20, "valence_top_at": "Γ", "distance_to_the_next_valence_band_eV": 0.0}, "ground_state": {"method": "r²SCAN", "program": "dft", "energy_above_hull_meV_per_atom": 0, "magnetic_order": "none"}, "notes_on_the_results": {"notes": ["Three bands meet at the valence top, to within 5 meV."]}, "run_times": {"this_property": ["r²SCAN single point with band energies, 7 runs (80 atoms, 3×3×3 k-mesh): from 21 s (bands at 11 k-points) to 8.9 min (bands at 320 k-points) on 16 vCPUs (Intel Xeon), summing to 21 min.", "BoltzTraP2, band interpolation and Boltzmann transport (80 atoms, 15 bands, 135 irreducible k-points): 5 s on 4 vCPUs (AMD EPYC).", "Together these used 5.7 vCPU-hours."]}}